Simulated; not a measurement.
{"step": "SiH2Cl2* → SiHCl2* + H*", "covered_by": "F*, 16 in the cell, or 10.2 a nm²", "face": "IrSi(011)", "about": "Part of a network of reactions for the thermal atomic layer deposition of IrSi on itself. The slab was cut from the crystal at rev-vdW-DF2's lattice (a = 5.556, b = 3.295, c = 6.265 Å), and is 7.4 Å thick, with its lowest 50% of atoms held and Si outermost. In rev-vdW-DF2 it had the lowest surface energy, by only 1 to 3%, of 38 endings of 9 low-index faces that aren't polar, each in its smallest cell, at chemical potentials midway between those of the film's equilibria with its two neighbouring solids. In rev-vdW-DF2's tests of this slab with Cl, CO and an adatom, a finer k-mesh than the energies' moved an energy of adsorption by up to 0.03 eV (1.6%), and more held layers by 0.07 eV (4.1%), where the percentages are of those energies' mean size.", "method": "Plane-wave PAW DFT in our DFT code. rev-vdW-DF2 made the structures and vibrations, from starts that learned potentials proposed, and r²SCAN+rVV10, optB88-vdW and RPBE are single points on those structures. optB88-vdW is close kin to rev-vdW-DF2, so their agreement shows little. RPBE has no dispersion, so it binds large fragments too weakly, to the slab and to each other. A star marks what is adsorbed. Energies are electronic, with no zero-point energy unless they say so. PET-MAD ran with D3 dispersion. The slab is Ir48Si48, with its lowest 48 atoms held, in a cell of 1.57 nm² by 25 Å, with a dipole correction. Its k-mesh is 2×2 shifted for structures and 2×2 shifted for energies, which are extrapolated from a Gaussian smearing of 0.2 eV. Each energy had a search for lower electronic states. rev-vdW-DF2's also tested for a magnet, and the other methods have spin only where it found one. In a bond or a structure the slab's atoms are marked (s) and the layer's (l), and z is from the slab's highest atom under the layer alone. Atoms count as bonded within 1.22 times the sum of their covalent radii plus 0.1 Å, and hollows of different stacking aren't told apart. Wavenumbers are with the slab held still, so by the reduced mass the stretch of a bond to one of its atoms is too low, by up to about half where that atom is much the lighter. The layer is held still too, so the stretch of a heavy atom's bond to one of its light atoms can be several times too low. The layer's copies are spectators, and whatever the equation names is added to them. Every structure has that same count, which stay whole on the slab but are arranged anew, and its energy is taken against the layer alone, as its own search arranged it, which needn't be the lowest way. What is added can squeeze the spectators into the rest of a small cell, which can cost more than on a wide face at this coverage. Only a metal atom that is added, bare or in a complex, may bond to spectators, and not if one of its ligands is their like. Any other bond to one counts as another species, and so as another step. Whether such a layer would form, or last at a process's temperature, isn't tested here. Each reactant and product is at its lowest found, in a cell of its own with the whole layer. But SiH2Cl2* was sought by landing the free molecule, so a lower form may lie behind a barrier. A path may pass through such a form, and the values still count from the given one.", "the_layer_alone_in_rev-vdW-DF2": {"copies_by_their_bonds": {"F to 1 Si": 14, "F to 1 Ir and 1 Si": 2}, "it_rebuilds_the_face": "It moves atoms of the slab by up to about 1.5 Å."}, "search": "The learned potential PET-MAD began 18 scans and 40 guesses with the bonds half made, tried tops in 64 further arrangements of the spectators, and refined the lowest. DFT tried 3 of its lowest paths, and a lower one may exist. Moves between sites, of the spectators too, are taken to be faster than the step.", "known_errors": ["Against 15 barriers of small molecules on Ru, Rh, Ir and NiAl, derived from measurements (three are those of functionals that match molecular beams, one of them RPBE), the mean absolute error was 0.41 eV (46% of the mean size) in rev-vdW-DF2, 0.50 (55%) in r²SCAN+rVV10, 0.35 (39%) in optB88-vdW and 0.16 (18%) in RPBE. On average rev-vdW-DF2 put the 7 from the gas 0.56 eV (77%) too low, the 5 splittings on the surface 0.29 eV (31%) too low and the 3 recombinations 0.28 eV (22%) too high. In rev-vdW-DF2, 29 differences between them of over 0.2 eV (0.87 on average) were 58% off, and 86% had the right sign. So rev-vdW-DF2 missed our pass mark (0.2 eV and 25%, with differences under 50% off and 85% right in sign). RPBE met it. Trends between faces are barely tested. No measured case had a halogen, a precursor or a large ligand, or was on Mo or a silicide.", "That check is of clean faces. Among spectators only two values were checked, water's binding among O on Ru and CO's barrier to burning among O on Rh (with 0.44 of a layer, against the measured 0.5), and the mean absolute error was 0.18 eV (20% of the mean size) in rev-vdW-DF2, 0.33 (37%) in r²SCAN+rVV10, 0.18 (21%) in optB88-vdW and 0.27 (30%) in RPBE. These are too few for a pass.", "A lower arrangement may exist. A fragment that is no step's reactant has seldom had such a start.", "Of 161 random states and tops on covered faces, a search twice as long from another seed found one lower by over 0.1 eV for 29 (18%), by 1.12 eV at most, and only a higher one for 25. It found one for 1 of the 2 that had none.", "In 14 random cases with no spin in the narrower cells, VASP's r²SCAN+rVV10 gave the saddles' heights over their two ends within 0.008 eV of this program's on average (1.0% of their mean size), and 0.04 eV at worst."], "outcome": "The top is a saddle that was converged on DFT's forces, with a negative curvature along its mode. DFT relaxations from its two sides gave the structures before and after it. Those could stop at 0.05 eV/Å, so either may be a shelf and no true minimum.", "top_above_the_reactants_eV": {"covered": {"r²SCAN+rVV10": 0.4, "optB88-vdW": 0.52, "RPBE": 0.63}, "clean": {"rev-vdW-DF2": 0.04, "r²SCAN+rVV10": 0.01, "optB88-vdW": 0.09, "RPBE": 0.13}}, "top_above_the_free_molecule_eV": {"covered": {"rev-vdW-DF2": 0.34, "r²SCAN+rVV10": 0.21, "optB88-vdW": 0.33, "RPBE": 1.56, "range": "1.35 eV, 221% of their mean size (0.13 eV without RPBE)", "signs": "agree"}, "clean": {"rev-vdW-DF2": -0.41, "r²SCAN+rVV10": -0.51, "optB88-vdW": -0.39, "RPBE": 0.37}}, "top_above_the_products_eV": {"covered": {"r²SCAN+rVV10": 3.12, "optB88-vdW": 2.17}, "clean": {"rev-vdW-DF2": 1.67, "r²SCAN+rVV10": 1.98, "optB88-vdW": 1.47, "RPBE": 1.48}}, "reaction_energy_eV": {"covered": {"r²SCAN+rVV10": -2.72, "optB88-vdW": -1.65, "RPBE": -1.38, "signs": "agree"}, "clean": {"rev-vdW-DF2": -1.63, "r²SCAN+rVV10": -1.97, "optB88-vdW": -1.38, "RPBE": -1.35}}, "rise_of_the_top_from_the_clean_face_eV": {"rev-vdW-DF2": 0.75, "r²SCAN+rVV10": 0.72, "optB88-vdW": 0.72, "RPBE": 1.19, "range": "0.47 eV, 56% of their mean size (0.03 eV without RPBE)", "signs": "agree"}, "rates": {"about": "By transition-state theory, at kT/h over the highest in free energy of the top and the two sides, with no tunnelling, diffusion or count of equivalent paths. Where two fragments meet, a constant is per site, and is to be multiplied by both coverages. The adsorbate's atoms vibrate harmonically on a rigid slab, with imaginary modes and those under 50 cm⁻¹ raised to that, which understates the entropy of what is loosely bound. They leave out the layer's own vibrations and the entropy of its arrangements.", "°C": [200, 300, 400], "forward": {"rev-vdW-DF2_zero_point_change_to_the_top_eV": 0.0, "rev-vdW-DF2_prefactor_over_the_top_at_300_°C_per_s": "1.4e+12", "log10_rate_constant_per_s": {"rev-vdW-DF2": [7.4, 8.3, 8.9], "r²SCAN+rVV10": [7.8, 8.6, 9.1], "optB88-vdW": [6.6, 7.6, 8.3], "RPBE": [5.4, 6.6, 7.4], "range": [2.4, 2.0, 1.7], "range_without_RPBE": [1.2, 1.0, 0.8]}}, "backward": {"rev-vdW-DF2_zero_point_change_to_the_top_eV": -0.02, "rev-vdW-DF2_prefactor_over_the_top_at_300_°C_per_s": "2.0e+13", "log10_rate_constant_per_s": {"rev-vdW-DF2": [-12.7, -8.1, -4.9], "r²SCAN+rVV10": [-19.8, -14.0, -9.9], "optB88-vdW": [-9.7, -5.7, -2.8], "RPBE": [-8.0, -4.2, -1.6], "range": [11.8, 9.8, 8.3], "range_without_RPBE": [10.1, 8.3, 7.1]}}, "from_the_gas": {"about": "Of an ideal gas that is trapped at every collision, and then either leaves or takes this step, on 15 sites a nm². It assumes a free way to where the path begins, which may be a ready hole in the layer, so the real chance may be orders of magnitude lower.", "collisions_per_site_and_s_at_10_Pa": [8000.0, 7300.0, 6700.0], "log10_chance_per_collision_if_the_way_in_is_free": {"rev-vdW-DF2": [-8.5, -7.7, -7.1], "r²SCAN+rVV10": [-7.1, -6.6, -6.2], "optB88-vdW": [-8.4, -7.6, -7.0], "RPBE": [-21.5, -18.4, -16.2], "range": [14.4, 11.8, 10.0], "range_without_RPBE": [1.4, 1.1, 0.9]}}}, "in_rev-vdW-DF2": {"apart": {"SiH2Cl2*": "H to 1 Ir", "SiHCl2*": "Si to 2 Ir; H to 1 Ir", "H*": "H to 1 Ir"}, "along_the_path": {"before": {"parting_Si2–H4_Å": 1.58, "bonded": "H to 1 Ir"}, "top": {"eV_against_the_top_on_the_structures_mesh": 0.0, "parting_Si2–H4_Å": 1.76, "bonded": "Si to 1 Ir; H to 1 Ir"}, "after": {"eV_against_the_top_on_the_structures_mesh": -0.61, "parting_Si2–H4_Å": 3.09, "bonded": "Si to 1 Ir; H to 1 Ir"}}, "at_the_top": {"bonds_to_the_slab_Å": {"Si2–Ir(s)": [2.78], "H4–Ir(s)": [1.66]}, "own_bonds_Å": {"Cl1–Si2": 2.05, "Si2–H3": 1.46, "Si2–H4": 1.76, "Si2–Cl5": 2.03}, "bader_charge_e": 0.21, "bader_charges_e": {"Cl1": -0.68, "Si2": 2.48, "H3": -0.6, "H4": -0.32, "Cl5": -0.68}, "work_function_eV": {"the_layer_alone": 6.95, "with_it": 6.74}, "wavenumbers_cm-1": "78i 45 71 90 127 163 215 362 487 569 712 790 841 1861 2307", "to_the_nearest_spectators_Å": ["H3–F(l) 2.34", "H3–F(l) 2.38", "Cl5–F(l) 2.87"], "structure_Å": "Cl1 0.00 0.00 2.23; Si2 0.65 1.76 1.40; H3 -0.51 2.65 1.31; H4 0.52 0.85 -0.10; Cl5 1.97 2.61 2.69; Ir(s) 1.55 1.52 -1.22; F(l) -2.73 2.13 0.81; F(l) -1.90 4.58 1.31; F(l) 4.13 1.68 1.05"}}, "notes": ["SiH2Cl2* is bound differently on the clean face (no bond to the slab), so the two faces' values are of unlike states.", "In RPBE the reactant lies above the free molecule at this structure, so barriers and rates from that state mean little there."], "doubts": ["Some of these results are doubtful; see the notes after them."], "notes_on_the_results": {"doubts": ["SiH2Cl2*, with the layer, moves an atom of the slab by about 2.04 Å, so it doesn't simply lie on the face as that was cut.", "In rev-vdW-DF2 1 of 5 starts of SiH2Cl2* didn't stay as they were. The lowest of those moved an atom of the surface by 2.4 Å, 0.40 eV above the given state.", "On PET-MAD 13 of 112 starts of SiH2Cl2* broke up, so it may split where it reaches the slab, as most of those starts put it in a ready hole in the layer. Its state is only the lowest that stayed whole.", "In rev-vdW-DF2 1 of 5 starts of SiH2Cl2* on the clean face didn't stay as they were. The lowest of those became SiHCl* + Cl* + H*, 1.90 eV below the given state, which may be short-lived.", "SiHCl2*, with the layer, moves an atom of the slab by about 1.81 Å, so it doesn't simply lie on the face as that was cut.", "In rev-vdW-DF2 4 of 5 starts of SiHCl2* on the clean face didn't stay as they were. The lowest of those became SiHCl* + Cl*, 0.48 eV below the given state, which may be short-lived.", "H*, with the layer, moves an atom of the slab by about 1.88 Å, so it doesn't simply lie on the face as that was cut.", "In rev-vdW-DF2 2 of 4 starts of H* didn't stay as they were. The lowest of those moved an atom of the surface by 2.2 Å, 0.05 eV above the given state.", "The top, with the layer, moves an atom of the slab by about 2.07 Å, so it doesn't simply lie on the face as that was cut.", "The top is taken against the reactant's rearranged layer too."]}, "run_times": ["a search for a fragment's layers with the learned potential PET-MAD (120 atoms): 2,787 s on 16 vCPUs (AMD EPYC).", "anneals by molecular dynamics, and relaxations with a learned potential, and not DFT (112 atoms): 114 s on one shared H100.", "relaxations with a learned potential, and not DFT (112 atoms): 2 s on one shared H100.", "rev-vdW-DF2 relaxation of a slab in our DFT code, 5 runs (112 atoms): 133 to 254 s each on 16 vCPUs (AMD EPYC).", "rev-vdW-DF2 single point on a slab in our DFT code, with a search for lower electronic states, 6 runs (112 to 117 atoms): 40 to 422 s each on 16 vCPUs (AMD EPYC, Intel Xeon).", "a search for a fragment's poses with the learned potential PET-MAD (101 atoms): 698 s on 16 vCPUs (AMD EPYC).", "a search for a step's saddles with the learned potential PET-MAD, 2 runs (101 to 117 atoms): 1,123 to 2,000 s each on 16 vCPUs (AMD EPYC).", "a search for a fragment's poses among spectators with the learned potential PET-MAD (117 atoms): 1,152 s on 16 vCPUs (AMD EPYC).", "rev-vdW-DF2 search for a saddle and its ends in our DFT code, with the learned potential PET-MAD choosing the steps (117 atoms): 2,283 s on 16 vCPUs (Intel Xeon).", "r²SCAN+rVV10 single point on a slab in our DFT code, with a search for lower electronic states, 3 runs (112 to 117 atoms): 140 to 475 s each on 16 vCPUs (AMD EPYC, Intel Xeon).", "optB88-vdW single point on a slab in our DFT code, with a search for lower electronic states, 3 runs (112 to 117 atoms): 50 to 120 s each on 16 vCPUs (Intel Xeon).", "RPBE single point on a slab in our DFT code, with a search for lower electronic states, 3 runs (112 to 117 atoms): 28 to 76 s each on 16 vCPUs (AMD EPYC, Intel Xeon).", "rev-vdW-DF2 force constants of an adsorbate by finite differences in our DFT code (117 atoms): 752 s on 16 vCPUs (AMD EPYC)."]}